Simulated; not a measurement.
{"formula": "CaPd3Cu8", "space_group": "P3m1", "property": "optical response and colour of a metal", "method": {"name": "r²SCAN", "program": "dft", "known_error": "In our tests on 21 metals, its reflectance near 633 nm missed the measured one by 4 percentage points in the median, but by 19 to 28 in copper, TiN and AuAl₂, and in an earlier test by 38 in VN."}, "notes": ["The spectrum is that of independent particles, without local fields or spin–orbit coupling. The free electrons' damping isn't calculated, but taken as 0.1 eV. The transitions between bands are smeared by 0.1 eV, and their lifetimes, which would smooth peaks and dips, are left out.", "A reflectance is a flat surface's at normal incidence, and the colour is that of its mirror reflection in daylight. They and ε are means over polarisations. The film is free-standing and has that mean ε, and the sunlight is AM1.5G. The sphere is far smaller than the wavelength, and a value for a range is a mean over photon energy.", "r²SCAN puts the filled d bands of Cu too high, so any transitions from them begin too low, in a true metal by some tenths of an eV.", "The lowest plasmon is taken as the first energy at which ε₁ rises through zero with an ε₂ under 2, or under 5 if that zero is sharp."], "values": {"unscreened_plasma_energy_of_free_electrons_eV": 4.4, "least_unscreened_plasma_energy_over_polarisations_eV": 3.76, "polarisation_of_plasmon_and_onset": "across c", "lowest_plasmon_eV": null, "interband_onset_eV": null, "reflectance_percent": {"450 nm": 57, "550 nm": 62, "633 nm": 62, "650 nm": 61}, "permittivity_at_633_nm": {"ε1": -7.0, "ε2": 22}, "interband_ε2": {"0.5 eV": 117, "0.75 eV": 41, "1 eV": 27, "1.25 eV": 20, "1.5 eV": 22, "2 eV": 21, "3 eV": 11, "5 eV": 5.6}, "plasmonic_quality_−ε1/ε2_at_633_nm": 0.32, "colour_CIELAB": {"L*": 83, "a*": 0, "b*": 4, "C*": 4}, "sunlight_absorbed_by_an_opaque_piece_percent": 35, "daylight_through_a_10_nm_film_percent": 24, "width_of_hyperbolic_range_eV": 0.0, "absorption_of_a_small_sphere_in_water_um2_per_um3": {"400 to 700 nm": 18, "700 to 1350 nm": 5.6}, "mean_interband_ε2_from_800_to_2500_nm": 37}, "structure": {"cell": {"a": 4.855, "c": 7.922}, "sites": [["Ca", "1a", 0, 0, 0], ["Pd", "1a", 0, 0, 0.3821], ["Pd", "1b", "1/3", "2/3", 0.4987], ["Pd", "1b", "1/3", "2/3", 0.8597], ["Cu", "1c", "2/3", "1/3", 0.4325], ["Cu", "1c", "2/3", "1/3", 0.9329], ["Cu", "3d", 0.4968, 0.5032, 0.1941], ["Cu", "3d", 0.8348, 0.1652, 0.6756]], "relaxed_in": "r²SCAN", "starting_structure": "a calculated one from the Alexandria database"}, "ground_state": {"method": "r²SCAN", "program": "dft", "energy_above_hull_meV_per_atom": 87, "magnetic_order": "none"}, "notes_on_the_results": {"notes": ["The free electrons' plasma energy is 4.40 eV (4.7 across c and 3.8 along c). The plasmon is given for light polarised across c, where the crystal conducts best. That polarisation's ε₁ first rises through zero at 7.94 eV, but with an ε₂ of 2.0 that is too damped to count as a plasmon. With such a loss a zero counts only if its width is under a fifth of its energy, and this one's width is 5.54 eV. That polarisation has no plasmon up to 24 eV. By axis, the lowest plasmons are: none under 8 eV (a zero at 7.94 eV is too damped) across c and 7.83 eV along c.", "For light polarised across c, the ε₂ of the transitions between bands is already over 1 at 0.3 eV, the lowest energy that is looked at, so no onset is given.", "At 633 nm, depending on the polarisation, it reflects 63% across c and 60% along c, a contrast of 3 points.", "The absorption of a small sphere of it in water has no strong, clear peak between 0.5 and 5 eV, but rises to 87 μm² per μm³ by 5 eV. The sphere's plasmon needs ε₁ near −3.5 and a small ε₂.", "From 7.84 eV to 7.93 eV, ε₁ is negative for one polarisation and positive for another. But to count as hyperbolic it has to be larger in size than ε₂ in both, and no such range is 0.05 eV wide. Within that stretch it comes nearest at 7.86 eV, where ε is −0.06 + 2.0i across c and 0.05 + 1.7i along c."]}, "run_times": {"this_property": ["r²SCAN single point with independent-particle optics (12 atoms, 450 k-points, 181 bands, k·p interpolation between the k-points): 2.3 min on 4 vCPUs (AMD EPYC)."]}}